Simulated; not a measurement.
{"formula": "Ti2Mn2Ir2GaAl", "space_group": "C222", "property": "altermagnetism and spin splitting", "method": {"name": "r²SCAN", "program": "dft", "known_error": "Its classing of a given order agreed with a second analysis for all 137 antiferromagnets in our tests, so it is as sure as the calculated order and structure."}, "notes": ["In the calculated order, spins are opposed in half of the Mn–Mn pairs at 4.29 Å and in half at 4.31 Å. The real crystal's pattern can be another.", "The values leave out spin–orbit coupling.", "The remaining notes are on the crystal's structure and ground state.", "r²SCAN can choose the wrong magnetic order, or give one to a crystal that really has none."], "caution": "The crystal's structure or ground state is in some doubt; see the notes after the results.", "structure": {"cell": {"a": 5.88, "b": 6.249, "c": 6.277}, "sites": [["Ti", "2a", 0, 0, 0], ["Ti", "2c", 0.5, 0, 0.5], ["Mn", "4k", 0.25, 0.25, 0.7515], ["Ir", "4k", 0.25, 0.25, 0.2539], ["Ga", "2b", 0, 0.5, 0], ["Al", "2d", 0, 0, 0.5]], "relaxed_in": "r²SCAN", "starting_structure": "a calculated one from the Open Quantum Materials Database"}, "values": {"is_altermagnet": false, "largest_spin_moment_within_a_sphere_μB": 3.66, "best_other_order_less_best_altermagnet_meV_per_magnetic_atom": -18}, "ground_state": {"method": "r²SCAN", "program": "dft", "energy_above_hull_meV_per_atom": 13, "magnetic_order": "antiferromagnetic"}, "notes_on_the_results": {"notes": ["It isn't an altermagnet, since a translation takes one spin's atoms to the other's, which makes the two spins' bands the same at every k-point. Of the orders that were searched, the best altermagnet lies 18 meV per Mn higher.", "The remaining notes are on the crystal's structure and ground state.", "The crystal's relaxation began in space group P-4m2 with 8 atoms in the primitive cell, and didn't keep that symmetry.", "The ground state's band edges weren't searched for again with spin–orbit coupling, so its gap with that may be too wide.", "Calculated moments can open a gap as narrow as this crystal's in one that is really a metal, as r²SCAN's do in TaSe₂, though a real gap may also be wider."]}}